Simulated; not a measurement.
{"formula": "Ba6Y2PtRu3O18", "space_group": "P3m1", "property": "magnetic ground state among collinear orders", "method": {"name": "r²SCAN", "program": "dft", "known_error": "On insulators without a U in our tests, it told rightly whether a magnet has a net moment or is an antiferromagnet in 124 of 135, missed measured ordered moments by 0.4 μB on average, and gave an order to 9 of 22 that really have none. Its competing phases and elements may have used one too. Put on one zero, their energies agreed within 0.13 meV per atom in nine of ten, but about one magnetic run in fifty ended in another state."}, "notes": ["The moments are spins alone, and a site's is that within a sphere whose radius is about 0.4 of its atom's shortest bond. That holds only a third to three quarters of a 4d or 5d ion's spin.", "A label such as Ru1 counts that element's sites, in the structure's order.", "The values with spin–orbit coupling rest on a further run, with no atom moved and the spins started along c. All the others leave it out.", "The magnetic orders were compared without spin–orbit coupling, which is strong on Ru, and can change which is lowest."], "caution": "Some of these results are doubtful; see the notes after them.", "values": {"magnetic_order": "antiferromagnetic", "kind_of_order_is_decided_in_this_method": true, "net_moment_μB_per_formula_unit": 0.0, "site_moments_μB": {"Pt": [0.06, -0.06], "Ru1": [1.46, -1.46], "Ru2": [1.38, -1.38], "Ru3": [1.34, -1.34], "O2": [0.15, -0.15], "O3": [0.06, -0.06], "O4": [0.09, -0.09], "O5": [0.13, -0.13], "O6": [0.1, -0.1]}, "with_spin_orbit": {"sizes_of_spin_moments_μB": {"Ru": {"from": 1.33, "to": 1.46}, "O": {"from": 0.0, "to": 0.16}}}, "without_it_on_the_same_k_points": {"sizes_of_spin_moments_μB": {"Ru": {"from": 1.34, "to": 1.46}, "O": {"from": 0.0, "to": 0.16}}}, "list_of_orders": [{"order": "the ground state's order (spins opposed in none of the Ru2–Ru3 pairs at 2.56 Å, 2/3 of the Ru1–Ru3 pairs at 5.77 Å and 2/3 of the Ru1–Ru2 pairs at 8.15 Å)", "energy_meV_per_magnetic_atom": -17.3}, {"order": "spins opposed in none of the Ru2–Ru3 pairs at 2.56 Å, 2/3 of the Ru1–Ru3 pairs at 5.77 Å and 1/3 of the Ru1–Ru2 pairs at 8.15 Å", "energy_meV_per_magnetic_atom": -17.2}, {"order": "spins opposed in none of the Ru2–Ru3 pairs at 2.56 Å, all of the Ru1–Ru3 pairs at 5.77 Å and all of the Ru1–Ru2 pairs at 8.15 Å", "energy_meV_per_magnetic_atom": -15.3}, {"order": "parallel spins", "energy_meV_per_magnetic_atom": 0}, {"order": "spins opposed in all of the Ru2–Ru3 pairs at 2.56 Å, 2/3 of the Ru1–Ru3 pairs at 5.77 Å and 2/3 of the Ru1–Ru2 pairs at 8.15 Å", "energy_meV_per_magnetic_atom": 43}]}, "structure": {"cell": {"a": 5.902, "c": 14.611}, "sites": [["Ba", "1a", 0, 0, 0], ["Ba", "1a", 0, 0, 0.4937], ["Ba", "1b", "1/3", "2/3", 0.1557], ["Ba", "1b", "1/3", "2/3", 0.8526], ["Ba", "1c", "2/3", "1/3", 0.3418], ["Ba", "1c", "2/3", "1/3", 0.6539], ["Y", "1a", 0, 0, 0.2472], ["Y", "1a", 0, 0, 0.751], ["Pt", "1b", "1/3", "2/3", 0.409], ["Ru", "1b", "1/3", "2/3", 0.5914], ["Ru", "1c", "2/3", "1/3", 0.0846], ["Ru", "1c", "2/3", "1/3", 0.9097], ["O", "3d", 0.1747, 0.8253, 0.3314], ["O", "3d", 0.1758, 0.8242, 0.6611], ["O", "3d", 0.4847, 0.5153, 0.5013], ["O", "3d", 0.5112, 0.4888, 0.9965], ["O", "3d", 0.8245, 0.1755, 0.1562], ["O", "3d", 0.824, 0.176, 0.8362]], "relaxed_in": "r²SCAN", "starting_structure": "a calculated one from the Materials Project"}, "ground_state": {"method": "r²SCAN", "program": "dft", "energy_above_hull_meV_per_atom": 3}, "notes_on_the_results": {"notes": ["By their coarse meshes of k-points, the list's energies can be several meV off.", "Spins are parallel out to 2.56 Å, and opposed in 2/3 of the Ru1–Ru3 pairs at 5.77 Å and in 2/3 of the Ru1–Ru1 pairs at 5.90 Å. The spins form alternating (110) layers, 3.0 Å apart.", "This is the lowest state found from 17 collinear starts. The list's distances and energies, per Ru, are from rougher runs with fewer k-points, on the structure relaxed from parallel spins. With the two compared states relaxed and with the full k-points, this state lies 17.8 meV per Ru below parallel spins. The list leaves out further states, from −15.0 up. In the list, the state at +43 is a metal.", "Without a U, the gap in r²SCAN of a compound with moments on an open d shell can be several times too narrow."]}}